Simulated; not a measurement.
{"material": "amorphous SiO₂/largely crystalline HfO₂ with an oxide layer of 75% Be and 25% Ti", "family": "dipole layers between amorphous silica and largely crystalline hafnia", "design": {"dopant": "Ti", "codopant": "Be", "share": 75}, "added_cations_1e14_per_cm2": {"Be": 5.44, "Ti": 1.81}, "method": "Learned potentials made this structure. NEP89 quenched the two films, and PET-MAD relaxed them, and then, with every mass set to 25 u, melted the middle of the stack at 5000 K, held it at 3200 K for 4.5 ps, cooled it to 1400 K in 9 ps and then to 100 K, and relaxed it. r²SCAN at 500 eV (PAW, Γ point, dipole correction) then relaxed it for up to 12 steps, towards 0.12 eV/Å. Atoms tagged 0 stayed where the potentials put them, and those tagged 2 moved as one body. The undoped stacks' and crystalline oxides' values were calculated beforehand in the DFT code, with the same PAW files. A threshold shift is the vacuum step of a blank, which is the same stack with a layer of HfO₂, less this stack's.", "check_against_measurements": "This method missed its check: for six elements, differences between mean shifts were 0.32 V off, where 0.25 was allowed and predicting no change gives 0.44. That supports a large change's direction, and not its size. The other quantities are unchecked. No measured shift was compared for Be. Measured with Ti alone, in other stacks: about +0.25 V for 1 nm of its oxide (Maeng et al., Applied Physics Letters 96, 082905, 2010).", "limits": "There is no silicon channel, gate metal or fixed charge, and the layer was put at the interface by hand. The potentials have no explicit long-range electrostatics. PET-MAD's energies favour large dipoles more than r²SCAN's do, so it probably exaggerates differences between layers. The slab's free faces can set its gap. The melt's height is fixed by an assumed volume for each oxide, which the added thickness mostly repeats.", "note": "This is one small glass. Its step scatters from glass to glass by 0.6 to 1.2 V, depending on the layer, so only the mean of many is a prediction. A state's shares are as the DFT code divides it among the atoms, and another division would give other shares.", "zero_of_the_shifts": "The blank only adds HfO₂ to HfO₂, which should shift nothing, yet its vacuum step lies 0.26 ± 0.05 V from that of the stack with no layer, for an unknown cause. So the zero of these shifts is unsure by about that much, and those from the blank were mostly more negative than the measured ones.", "threshold_shift_of_all_cells_V": {"mean": 0.125, "standard_error": 0.074, "cells": 128, "mean_from_the_stack_with_no_layer": 0.389}, "r2SCAN": {"vacuum_step_hafnia_less_silica_eV": -2.284, "slab_gap_eV": 3.348, "highest_filled_state_shares": {"Si": 0.01, "O": 0.94, "Hf": 0.04, "Be": 0.01, "Ti": 0.0}, "lowest_empty_state_shares": {"Si": 0.0, "O": 0.18, "Hf": 0.02, "Be": 0.01, "Ti": 0.79}, "threshold_shift_V": 0.192, "largest_force_left_eV_per_angstrom": 0.111, "dopants": {"Be": {"effective_coordination_number": 3.05, "oxygen_bond_angstrom": 1.558, "share_of_its_oxygens_on_Si": 0.31, "share_of_its_oxygens_on_Hf": 0.62}, "Ti": {"effective_coordination_number": 4.43, "oxygen_bond_angstrom": 1.877, "share_of_its_oxygens_on_Si": 0.12, "share_of_its_oxygens_on_Hf": 0.62}}, "Si_O_Si_bridges": 44, "oxygens_on_one_Si": 8, "O_O_bonds": 0}, "structure_from_the_learned_potentials": {"cell_angstrom": [10.5, 10.5, 28.0], "elements": "Si O Si Si Si O O O O Si O O Si O O O O O Si O O Si O O Si Si O Si O Si O O O O Si O O Si O Si O O O Si Si O Si Si Si O Si O O O Si O O O O O O O O Si O O O O O Si O O O Hf Hf Hf Hf Hf Hf O Hf O Hf O O O O O Hf Hf O O O O Hf O O O Hf O O O O O Hf O O O O Hf Hf Hf Hf O O O O O O O O Hf O Hf O O O Hf O O O O Hf O O O O Hf O Hf O O Hf O Be Be Be Be Ti O O Be Be O O O O O O O O Ti", "tags": "111101100011101111100011001001100010010001111001001111000110010000110111121221211111212122211222211112121211212212112211112112211122112222221222111111111111111111", "positions_angstrom": [[8.751, 8.686, 11.918], [9.153, 10.245, 12.042], [5.988, 7.718, 11.665], [2.319, 7.35, 9.519], [8.864, 7.868, 6.371], [10.206, 2.118, 11.873], [1.651, 6.247, 10.522], [5.533, 2.681, 6.709], [7.373, 4.471, 6.069], [2.384, 2.802, 8.924], [8.993, 1.957, 14.783], [9.299, 3.994, 10.349], [5.026, 4.936, 11.776], [10.433, 10.126, 8.6], [2.726, 10.398, 12.28], [8.788, 1.195, 9.828], [8.831, 8.288, 10.33], [3.25, 1.71, 9.715], [7.783, 7.484, 9.403], [9.747, 3.645, 5.42], [7.304, 3.575, 8.513], [9.928, 2.061, 5.8], [5.602, 3.555, 12.362], [2.479, 8.629, 10.468], [4.35, 5.27, 8.829], [6.373, 3.944, 7.219], [5.947, 6.192, 12.211], [0.784, 9.171, 7.587], [3.167, 4.187, 8.709], [1.928, 5.646, 12.022], [0.883, 4.398, 12.119], [6.188, 0.344, 5.69], [8.029, 0.079, 7.535], [1.421, 7.861, 8.273], [0.143, 3.432, 11.041], [2.064, 2.247, 7.461], [4.922, 0.519, 8.042], [6.012, 2.045, 11.932], [10.311, 8.581, 6.45], [8.949, 4.845, 6.201], [3.718, 6.763, 8.908], [9.743, 7.782, 12.744], [7.198, 8.495, 12.4], [8.513, 4.532, 9.064], [4.665, 0.949, 9.572], [1.906, 10.106, 6.904], [2.13, 1.106, 6.328], [8.916, 1.213, 11.456], [5.07, 1.144, 6.542], [5.334, 5.141, 7.56], [3.573, 9.394, 11.357], [4.542, 8.325, 12.123], [5.748, 1.864, 10.328], [7.875, 5.897, 9.586], [7.746, 10.481, 5.93], [3.649, 1.097, 5.744], [9.071, 6.394, 5.696], [5.149, 4.893, 10.164], [5.188, 0.96, 12.814], [9.815, 1.931, 7.429], [0.899, 1.515, 5.329], [4.606, 10.065, 10.341], [9.45, 4.824, 7.758], [9.256, 0.728, 8.368], [8.181, 7.773, 7.856], [7.981, 8.925, 5.49], [3.454, 5.146, 12.145], [9.51, 4.589, 14.794], [8.751, 1.072, 5.212], [8.264, 0.593, 15.252], [6.306, 7.811, 10.045], [1.083, 3.059, 9.8], [1.793, 1.169, 19.186], [7.099, 9.103, 22.358], [3.67, 3.615, 18.959], [8.849, 6.519, 21.26], [5.346, 1.267, 21.257], [3.532, 0.228, 18.485], [5.347, 6.517, 21.261], [4.818, 9.18, 17.728], [6.961, 5.12, 18.74], [1.402, 6.717, 18.872], [8.92, 5.384, 16.401], [2.918, 7.232, 15.931], [1.846, 10.398, 22.728], [5.71, 3.572, 19.003], [0.102, 5.11, 20.78], [3.801, 2.033, 17.75], [0.098, 9.106, 22.359], [1.847, 6.517, 21.264], [0.094, 10.36, 20.775], [10.197, 9.568, 17.76], [3.689, 4.832, 17.429], [3.596, 10.355, 20.773], [0.098, 3.854, 22.361], [7.099, 2.38, 20.969], [1.845, 2.704, 22.785], [5.764, 6.72, 18.981], [6.618, 7.892, 17.485], [1.374, 1.093, 14.594], [8.737, 6.298, 19.092], [8.849, 7.955, 22.786], [0.184, 6.524, 16.627], [5.347, 10.396, 22.73], [0.165, 2.954, 15.252], [0.099, 7.636, 20.969], [4.837, 5.309, 14.748], [9.36, 9.92, 15.182], [8.846, 10.396, 22.734], [10.127, 7.628, 18.241], [8.849, 1.268, 21.259], [3.598, 9.104, 22.358], [0.198, 2.369, 18.578], [1.847, 7.957, 22.788], [5.622, 0.817, 19.062], [1.925, 4.111, 15.607], [7.1, 10.354, 20.774], [3.597, 7.63, 20.972], [6.886, 0.113, 14.667], [7.942, 0.837, 16.891], [1.664, 6.703, 13.257], [6.591, 2.224, 17.566], [0.097, 2.388, 20.966], [4.013, 3.777, 15.47], [10.384, 4.019, 17.201], [7.098, 7.63, 20.97], [8.844, 5.146, 22.731], [0.651, 10.115, 15.906], [9.021, 1.293, 19.114], [7.945, 3.744, 17.607], [5.348, 2.704, 22.783], [3.594, 5.103, 20.778], [1.649, 5.3, 17.349], [0.346, 1.548, 16.814], [7.095, 5.104, 20.775], [3.597, 2.381, 20.97], [5.346, 5.145, 22.733], [3.596, 3.852, 22.361], [8.849, 2.705, 22.787], [1.845, 1.269, 21.255], [5.682, 2.754, 16.015], [5.348, 7.955, 22.784], [7.098, 3.852, 22.359], [1.847, 5.147, 22.74], [5.57, 0.144, 14.056], [5.676, 6.215, 15.566], [2.069, 7.341, 14.674], [0.532, 7.884, 13.395], [3.045, 0.872, 13.795], [5.558, 7.782, 15.753], [8.51, 7.474, 16.853], [8.813, 10.47, 18.051], [6.718, 10.23, 19.311], [3.476, 2.571, 13.98], [1.686, 3.854, 18.884], [7.619, 9.386, 18.462], [6.75, 5.786, 16.703], [1.211, 8.631, 14.596], [2.514, 9.856, 16.983], [7.602, 1.868, 12.104], [4.168, 10.135, 14.78], [3.932, 8.744, 16.111]]}, "structure_after_r2SCAN": {"cell_angstrom": [10.5, 10.5, 28.0], "elements": "Si O Si Si Si O O O O Si O O Si O O O O O Si O O Si O O Si Si O Si O Si O O O O Si O O Si O Si O O O Si Si O Si Si Si O Si O O O Si O O O O O O O O Si O O O O O Si O O O Hf Hf Hf Hf Hf Hf O Hf O Hf O O O O O Hf Hf O O O O Hf O O O Hf O O O O O Hf O O O O Hf Hf Hf Hf O O O O O O O O Hf O Hf O O O Hf O O O O Hf O O O O Hf O Hf O O Hf O Be Be Be Be Ti O O Be Be O O O O O O O O Ti", "tags": "111101100011101111100011001001100010010001111001001111000110010000110111121221211111212122211222211112121211212212112211112112211122112222221222111111111111111111", "positions_angstrom": [[8.84, 8.652, 11.912], [9.209, 10.219, 12.025], [6.062, 7.691, 11.669], [2.322, 7.341, 9.514], [8.864, 7.868, 6.371], [10.262, 2.089, 11.861], [1.686, 6.212, 10.509], [5.533, 2.681, 6.709], [7.373, 4.471, 6.069], [2.384, 2.802, 8.924], [9.237, 1.868, 14.826], [9.307, 3.984, 10.354], [5.084, 4.9, 11.748], [10.433, 10.126, 8.6], [2.828, 10.361, 12.312], [8.801, 1.194, 9.829], [8.895, 8.249, 10.327], [3.279, 1.734, 9.73], [7.821, 7.474, 9.403], [9.747, 3.645, 5.42], [7.304, 3.575, 8.513], [9.928, 2.061, 5.8], [5.686, 3.526, 12.322], [2.501, 8.589, 10.507], [4.35, 5.27, 8.829], [6.373, 3.944, 7.219], [5.986, 6.163, 12.196], [0.784, 9.171, 7.587], [3.167, 4.187, 8.709], [1.989, 5.584, 11.987], [0.924, 4.361, 12.094], [6.188, 0.344, 5.69], [8.029, 0.079, 7.535], [1.421, 7.861, 8.273], [0.153, 3.413, 11.027], [2.064, 2.247, 7.461], [4.922, 0.519, 8.042], [6.097, 2.017, 11.91], [10.311, 8.581, 6.45], [8.949, 4.845, 6.201], [3.718, 6.763, 8.908], [9.875, 7.791, 12.73], [7.292, 8.43, 12.414], [8.519, 4.525, 9.064], [4.677, 0.943, 9.57], [1.906, 10.106, 6.904], [2.13, 1.106, 6.328], [8.975, 1.186, 11.448], [5.07, 1.144, 6.542], [5.334, 5.141, 7.56], [3.628, 9.353, 11.351], [4.618, 8.312, 12.121], [5.798, 1.816, 10.321], [7.892, 5.89, 9.597], [7.746, 10.481, 5.93], [3.649, 1.097, 5.744], [9.071, 6.394, 5.696], [5.181, 4.885, 10.14], [5.322, 0.909, 12.818], [9.815, 1.931, 7.429], [0.899, 1.515, 5.329], [4.614, 10.045, 10.316], [9.45, 4.824, 7.758], [9.256, 0.728, 8.368], [8.181, 7.773, 7.856], [7.981, 8.925, 5.49], [3.506, 5.055, 12.125], [9.811, 4.475, 14.815], [8.751, 1.072, 5.212], [8.492, 0.499, 15.252], [6.354, 7.823, 10.055], [1.074, 3.045, 9.778], [2.085, 0.997, 19.193], [7.387, 8.892, 22.368], [3.942, 3.429, 18.968], [9.137, 6.308, 21.269], [5.634, 1.057, 21.266], [3.8, 0.028, 18.485], [5.635, 6.306, 21.27], [5.077, 9.008, 17.709], [7.232, 4.95, 18.744], [1.686, 6.562, 18.893], [9.176, 5.223, 16.412], [3.197, 7.139, 15.824], [2.134, 10.187, 22.738], [5.976, 3.411, 19.029], [0.39, 4.9, 20.79], [4.124, 1.835, 17.776], [0.386, 8.895, 22.369], [2.135, 6.307, 21.274], [0.382, 10.149, 20.785], [10.448, 9.411, 17.75], [3.942, 4.661, 17.449], [3.884, 10.144, 20.782], [0.386, 3.643, 22.371], [7.387, 2.17, 20.979], [2.133, 2.493, 22.794], [6.032, 6.544, 18.999], [6.866, 7.731, 17.482], [1.62, 1.0, 14.636], [9.02, 6.109, 19.108], [9.137, 7.744, 22.796], [0.451, 6.357, 16.663], [5.635, 10.185, 22.739], [0.428, 2.815, 15.285], [0.387, 7.425, 20.979], [5.093, 5.21, 14.74], [9.596, 9.836, 15.186], [9.134, 10.186, 22.743], [10.374, 7.47, 18.251], [9.137, 1.057, 21.268], [3.886, 8.893, 22.367], [0.464, 2.206, 18.607], [2.135, 7.747, 22.797], [5.9, 0.626, 19.09], [2.163, 3.997, 15.646], [7.388, 10.143, 20.783], [3.885, 7.419, 20.981], [7.12, 0.061, 14.62], [8.153, 0.697, 16.899], [1.767, 6.62, 13.24], [6.781, 2.07, 17.553], [0.385, 2.177, 20.976], [4.249, 3.692, 15.454], [10.616, 3.861, 17.25], [7.386, 7.42, 20.98], [9.132, 4.935, 22.74], [0.892, 9.996, 15.914], [9.296, 1.106, 19.121], [8.16, 3.575, 17.587], [5.636, 2.493, 22.793], [3.882, 4.892, 20.787], [1.893, 5.127, 17.402], [0.615, 1.406, 16.85], [7.383, 4.894, 20.785], [3.885, 2.17, 20.979], [5.634, 4.934, 22.743], [3.884, 3.641, 22.37], [9.137, 2.494, 22.796], [2.133, 1.059, 21.265], [5.885, 2.63, 16.004], [5.636, 7.744, 22.794], [7.386, 3.641, 22.368], [2.135, 4.936, 22.75], [5.792, 0.081, 14.027], [5.957, 6.099, 15.547], [2.261, 7.246, 14.626], [0.657, 7.8, 13.409], [3.284, 0.812, 13.798], [5.851, 7.663, 15.722], [8.772, 7.32, 16.872], [9.064, 10.319, 18.034], [7.01, 10.067, 19.321], [3.652, 2.53, 13.956], [1.963, 3.671, 18.908], [7.888, 9.219, 18.463], [6.987, 5.645, 16.708], [1.392, 8.521, 14.594], [2.784, 9.717, 16.955], [7.68, 1.854, 12.112], [4.421, 10.063, 14.771], [4.207, 8.625, 16.052]]}, "run_times": ["melt and quench of 2 cells with the learned potential PET-MAD, 64 runs (162 atoms): 3,351 to 7,059 s each on 4 vCPUs (AMD EPYC).", "r²SCAN relaxation, 128 runs (162 atoms): 124 to 1,234 s each on 16 vCPUs (AMD EPYC, Intel Xeon).", "HSE06 single point, 4 runs (162 atoms): 381 to 1,154 s each on 16 vCPUs (AMD EPYC, Intel Xeon)."]}